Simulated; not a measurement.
{"formula": "Li4Sn3O8", "space_group": "R-3m", "property": "relaxed structure and formation energy", "method": {"name": "r²SCAN", "program": "dft", "known_error": "On oxides and halides in our tests, it missed measured formation enthalpies by 0.07 eV per atom and volumes by 1% on average. Its competing phases and elements may have used any of our builds. Put on one zero, their energies agreed within 0.13 meV per atom in nine of ten, but about one magnetic run in fifty ended in another state."}, "notes": ["A learned potential took the relaxation's first steps, and DFT finished it. No distortion of lower symmetry was looked for, except any that an order of spins or orbitals brings, so the crystal may be unstable against one.", "The values with spin–orbit coupling rest on a further run, with no atom moved. All the others leave it out.", "The hull is built from a list of measured and predicted phases of these elements, in the same method. Most of those were relaxed by a learned potential and then loosely by DFT, which in a few left the potential's cell as it was.", "A label such as Li1 counts that element's sites, in the structure's order.", "The formation energy is relative to bcc Li, grey Sn and O₂ molecules.", "Our list of phases has no other structure of this formula, so none was compared.", "The gap in r²SCAN is typically 20 to 30% too narrow, by our tests."], "values": {"formation_energy_eV_per_atom": -1.966, "energy_above_hull_meV_per_atom": 56, "cohesive_energy_eV_per_atom": 4.55, "band_gap_eV": 3.38, "gap_is_direct": true, "least_direct_gap_eV": 3.38, "density_g_per_cm3": 5.0, "volume_Å3_per_atom": 11.34, "magnetic_order": "none", "formation_energy_with_spin_orbit_eV_per_atom": -1.962, "band_gap_with_spin_orbit_eV": 3.38, "least_direct_gap_with_spin_orbit_eV": 3.38, "dimensions_of_bonding": 3, "is_polar": false, "nearest_neighbours_Å": {"Li–O": 1.88, "Sn–O": 2.07}, "neighbours": {"Li1": "6 O at 2.26 Å [LiO₆ octahedron, angles 82 to 98°]", "Li2": "6 O at 2.15 Å and 2 Li at 2.16 Å [LiO₆ octahedron, angles 84 to 96°]", "Li3": "4 O (1 at 1.88 and 3 at 2.13 Å) [LiO₄ tetrahedron, uneven bonds, angles 97 to 120°]", "Sn": "6 O (4 at 2.07 and 2 at 2.10 Å) [SnO₆ octahedron, angles 85 to 95°]", "O1": "1 Li at 1.88 Å and 3 Sn at 2.10 Å", "O2": "2 Sn at 2.07 Å and 3 Li (1 at 2.13, 1 at 2.15 and 1 at 2.26 Å)"}, "shortest_distances_of_other_pairs_Å": {"Li–Sn": 3.09, "Sn–Sn": 3.09}, "lowest_mixture_of_other_formulas": [{"formula": "Li2SnO3", "space_group": "C2/c", "share_of_atoms": 0.8, "formation_energy_eV_per_atom": -2.061}, {"formula": "SnO2", "space_group": "P4_2/mnm", "share_of_atoms": 0.2, "formation_energy_eV_per_atom": -1.869, "structure_is_from": "the Materials Project"}], "energy_above_that_mixture_meV_per_atom": 56}, "structure": {"cell": {"a": 6.171, "c": 15.474}, "sites": [["Li", "3a", 0, 0, 0], ["Li", "3b", 0, 0, 0.5], ["Li", "6c", 0, 0, 0.3602], ["Sn", "9d", 0.5, 0, 0.5], ["O", "6c", 0, 0, 0.2389], ["O", "18h", 0.1602, 0.8398, 0.0954]], "relaxed_in": "r²SCAN", "before_relaxation": {"source": "a calculated one, made by putting other elements into a structure from the Materials Project or the Crystallography Open Database and relaxing it with the learned potential PET-OMat", "space_group": "R-3m", "cell": {"a": 6.245, "c": 15.706}, "sites": [["Li", "3a", 0, 0, 0], ["Li", "3b", 0, 0, 0.5], ["Li", "6c", 0, 0, 0.3598], ["Sn", "9d", 0.5, 0, 0.5], ["O", "6c", 0, 0, 0.2395], ["O", "18h", 0.1604, 0.8396, 0.0951]]}}, "notes_on_the_results": {"notes": ["Through its 6 O, Li1 shares edges with 6 Sn, and corners with 12 Li (Li–O–Li 109 to 170°). Through its 6 O, Li2 shares faces with 2 Li, edges with 6 Sn, and corners with 6 Li (Li–O–Li 170°). Through its 4 O, Li3 shares a face with 1 Li, and corners with 3 Li (Li–O–Li 109°) and 9 Sn. Through its 6 O, Sn shares edges with 4 Li and 4 Sn, and corners with 6 Li.", "The relaxed crystal is itself among the listed phases, one from Alexandria.", "No moments survive from a start with parallel spins.", "The band gap is direct, at Γ. The valence bands are as high at a point near k = (0, 0.29, 0.43), to within 0.01 eV. Here k is in the reciprocal axes of the conventional cell."]}, "run_times": {"relaxation_and_ground_state": ["The learned potential PET-MAD, first guess at the structure, which DFT may not use (15 atoms): 10 s on 4 vCPUs (Intel Xeon).", "r²SCAN single point, 3 runs (15 atoms): from 4 s (50 k-points) to 31 s (6×6×6 k-mesh) on 4 vCPUs, summing to 62 s.", "r²SCAN relaxation (15 atoms, 4×4×4 k-mesh, 5 steps): 7 s on 4 vCPUs (Intel Xeon 6975P-C).", "r²SCAN single point with band energies, 2 runs (15 atoms, 4×4×4 k-mesh): 7 s (bands at 61 k-points) and 11 s (bands at 14 k-points) on 4 vCPUs.", "r²SCAN+SOC single point with band energies (15 atoms, 50 k-points, bands at 11 k-points): 11 s on 4 vCPUs (Intel Xeon 6975P-C).", "Together these used 7.2 vCPU-minutes."]}}